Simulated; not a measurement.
{"formula": "LaSb", "space_group": "Fm-3m", "property": "relaxed structure and ground state", "method": {"name": "r²SCAN0", "program": "dft", "in_general": "The crystal is relaxed with density functional theory in a plane-wave PAW code, using r²SCAN0, a hybrid of r²SCAN with a quarter of exact exchange, with spin. DFT starts from a learned potential's guess (PET-MAD or PET-OMat) where that lies near the starting structure, and from the starting structure too where the guess goes far. A few collinear magnetic orders are tried wherever a moment survives, and the relaxation keeps the starting symmetry unless such an order lowers it. All this is at 0 K, for perfectly ordered crystals, without zero-point energy, spin–orbit coupling, a Hubbard U or long-range dispersion forces. Here r²SCAN relaxes each crystal first and searches its magnetic orders. r²SCAN0 then relaxes it again on a coarser k-mesh, and its energy is corrected to the usual mesh by the change that r²SCAN shows between the two. In HSE06, where we tested it, that leaves an error of about 2 meV per atom in an insulator, and up to 20 in a metal. Where both functionals give a crystal no moments and a gap of over 0.15 eV, and r²SCAN shows that the coarser mesh displaces its structure, that is corrected in the same way."}, "values": {"volume_Å3_per_atom": 35.18, "density_g_per_cm3": 6.15, "formation_energy_eV_per_atom": -1.734, "magnetic_order": "none"}, "structure": {"cell": {"a": 6.553}, "sites": [["La", "4a", 0, 0, 0], ["Sb", "4b", 0.5, 0.5, 0.5]], "relaxed_in": "r²SCAN0", "starting_structure": "a measured one from the Crystallography Open Database", "before_relaxation": {"space_group": "Fm-3m", "cell": {"a": 6.49}, "sites": [["La", "4a", 0, 0, 0], ["Sb", "4b", 0.5, 0.5, 0.5]]}}, "measured": ["Measured at an unlisted temperature: a = 6.490 Å (Abdusalyamova et al., Journal of the Less-Common Metals 166, 221, 1990; COD 1537613). The relaxed volume is 2.9% larger."], "notes_on_the_results": {"notes": ["Relaxed LaSb: space group Fm-3m, 2 atoms in the primitive cell, 35.18 Å³ per atom, 6.15 g/cm³", "Neighbours: La has 6 Sb at 3.28 Å [octahedron]. Sb has 6 La at 3.28 Å [octahedron].", "Formation energy: −1.734 eV per atom, from double hcp La (space group P6_3/mmc) and rhombohedral Sb (space group R-3m).", "Magnetism: no moments. No lower state with moments came from a search in r²SCAN.", "r²SCAN had relaxed the crystal to 35.34 Å³ per atom.", "Band gap (r²SCAN0): not settled. The run ends with no gap, but an unscreened hybrid keeps a slight overlap of bands that its start had, so a gap of a few tenths of an eV isn't ruled out."]}, "run_times": {"this_calculation": ["r²SCAN single point, 6 runs (2 atoms): from 1 s (9×9×9 k-mesh) to 9 s (9×9×9 k-mesh, spin-polarised, light settings) on 4 vCPUs, summing to 21 s.", "r²SCAN relaxation, 2 runs (2 atoms): 6 s (11×11×11 k-mesh, 4 steps) and 12 s (14×14×14 k-mesh, 2 steps) on 4 vCPUs.", "r²SCAN0 relaxation (2 atoms, 9×9×9 k-mesh, 4 steps): 1.8 min on 16 vCPUs (AMD EPYC).", "r²SCAN single point with band energies, 3 runs (2 atoms, 9×9×9 k-mesh): from 1 s (bands at 5 k-points) to 4 s (bands at 332 k-points) on 4 vCPUs (AMD EPYC), summing to 7 s.", "r²SCAN0 single point (2 atoms, 6×6×6 k-mesh): 5 s on 16 vCPUs (AMD EPYC).", "Together these used 33 vCPU-minutes."]}}